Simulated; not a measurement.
{"formula": "NaAlBr4", "space_group": "Pnma", "property": "effective masses", "method": {"name": "r²SCAN+rVV10 without spin–orbit coupling or phonons, as the bare bands' conductivity masses, averaged over each edge's carriers at 300 K", "program": "The DFT code and BoltzTraP2 26.3.1", "known_error": "We have no test on bands as narrow as its holes', whose masses depend strongly on the functional, and whose real carriers often hop as small polarons, while in our tests the electrons' masses of 12 semiconductors were 8% off HSE06's."}, "notes": ["A carrier's mass is the harmonic mean over directions.", "The distance to the next band is the least at one k-point, among the states within 0.1 eV of the edge.", "The remaining notes are on the crystal's structure and ground state.", "The gap of a halide in r²SCAN+rVV10 is typically 25 to 35% too narrow, by our tests."], "structure": {"cell": {"a": 13.685, "b": 7.378, "c": 7.338}, "sites": [["Na", "4c", 0.1535, 0.25, 0.0488], ["Al", "4c", 0.3993, 0.25, 0.298], ["Br", "4c", 0.0361, 0.25, 0.3818], ["Br", "4c", 0.4466, 0.25, 0.6007], ["Br", "8d", 0.1991, 0.5014, 0.7348]], "relaxed_in": "r²SCAN+rVV10", "starting_structure": "a calculated one from the Materials Project"}, "values": {"electron_mass_mₑ": 0.37, "electron_masses_by_direction_mₑ": {"along b": 0.33, "along a": 0.38, "along c": 0.4}, "electron_density_of_states_mass_mₑ": 0.37, "effective_density_of_conduction_states_at_300_K_per_cm3": 5.5e+18, "conduction_bottom_at": "Γ", "distance_to_the_next_conduction_band_eV": 0.67, "hole_mass_mₑ": 3.5, "hole_masses_by_direction_mₑ": {"along c": 2.6, "along b": 3.1, "along a": 7.2}, "hole_density_of_states_mass_mₑ": 4.1, "effective_density_of_valence_states_at_300_K_per_cm3": 2.1e+20, "valence_top_at": "Γ", "distance_to_the_next_valence_band_eV": 0.0}, "ground_state": {"method": "r²SCAN+rVV10", "program": "dft", "energy_above_hull_meV_per_atom": 0, "magnetic_order": "none"}, "run_times": {"this_property": ["r²SCAN+rVV10 single point with band energies, 6 runs (24 atoms, 18 k-points): from 13 s (bands at 22 k-points) to 79 s (bands at 320 k-points) on 16 vCPUs (Intel Xeon), summing to 4.0 min.", "BoltzTraP2, band interpolation and Boltzmann transport (24 atoms, 15 bands, 344 irreducible k-points): 5 s on 4 vCPUs (AMD EPYC).", "Together these used 64 vCPU-minutes."]}}